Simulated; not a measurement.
{"material": "amorphous Ga₄₇In₂₉Sn₂₄ oxide", "nominal_atomic_percent": {"Ga": 17.94, "In": 11.07, "O": 61.83, "Sn": 9.16}, "how_its_cells_were_made": "The learned potential PET-MAD-S 1.6 cooled 6 melts of about 99 atoms (starting temperature 3400 to 3800 K) at 76 to 84 K/ps, with its pressure corrected to DFT's, to 45% of their starting temperature, and then to 300 K in a few ps. VASP, in r²SCAN+rVV10 without spin, then relaxed each glass's atoms and volume at 0 K. Springs kept the hot anions from pairing. So fast a quench leaves more disorder than a real glass has, and the composition may really crystallise or unmix.", "cell": "Number 2 of 6. One cell's values scatter about the glass's.", "atoms_in_the_cell": {"Ga": 19, "In": 11, "O": 63, "Sn": 9}, "structure": {"method": "A learned potential's quench, last relaxed in r²SCAN+rVV10 by our DFT code.", "cubic_cell_side_angstrom": 10.795, "positions_angstrom": {"Ga": [[5.69, 7.93, 6.62], [8.27, 8.68, 3.14], [8.19, 9.83, 0.34], [8.5, 6.15, 9.68], [6.22, 0.67, 8.36], [2.45, 5.51, 2.55], [2.81, 10.74, 3.36], [6.76, 3.54, 10.03], [8.89, 7.26, 5.41], [7.57, 1.25, 2.31], [3.29, 7.65, 5.04], [1.3, 9.86, 6.04], [0.91, 3.91, 8.78], [3.3, 7.55, 0.49], [5.65, 8.11, 9.95], [4.83, 4.68, 6.42], [7.4, 4.39, 4.0], [5.43, 6.84, 2.63], [3.19, 8.83, 8.41]], "In": [[1.81, 2.43, 0.74], [8.15, 4.1, 7.06], [1.68, 9.99, 0.8], [9.23, 1.81, 9.96], [8.55, 0.18, 5.72], [8.46, 8.69, 8.18], [10.52, 7.25, 1.63], [5.13, 3.4, 2.0], [10.49, 5.24, 4.31], [2.29, 3.36, 4.47], [3.42, 1.94, 8.17]], "O": [[9.38, 5.91, 0.44], [0.18, 3.16, 4.81], [4.44, 0.78, 3.97], [8.15, 3.31, 0.47], [10.21, 1.14, 8.24], [8.8, 9.09, 4.87], [7.37, 7.6, 9.68], [2.27, 9.29, 4.6], [3.06, 3.66, 2.4], [10.67, 9.13, 7.15], [5.16, 7.45, 0.92], [0.55, 5.35, 2.14], [3.54, 9.35, 10.47], [5.09, 1.4, 7.04], [4.75, 8.87, 5.35], [4.18, 9.67, 2.33], [0.18, 2.55, 1.98], [9.7, 6.94, 8.54], [7.1, 10.2, 2.5], [4.67, 6.44, 6.07], [6.04, 5.13, 2.9], [9.45, 9.73, 9.71], [7.29, 2.1, 9.0], [10.76, 3.37, 10.34], [6.62, 0.26, 5.08], [8.42, 5.35, 5.32], [4.42, 4.1, 8.1], [3.04, 0.88, 1.32], [5.23, 4.17, 10.79], [6.43, 3.84, 5.86], [2.24, 10.54, 7.65], [7.54, 10.44, 7.6], [1.71, 5.56, 8.66], [2.93, 5.72, 0.71], [9.04, 8.69, 1.47], [8.92, 1.04, 3.63], [5.92, 1.58, 1.27], [4.7, 0.9, 9.5], [5.09, 8.84, 8.16], [3.66, 6.87, 3.29], [8.67, 0.75, 0.83], [0.01, 0.45, 5.58], [6.63, 2.66, 3.5], [0.95, 0.62, 10.34], [4.01, 7.01, 9.46], [7.48, 7.54, 6.7], [7.48, 4.85, 8.89], [8.99, 4.22, 3.07], [8.66, 2.24, 6.22], [10.61, 6.68, 5.95], [1.43, 8.47, 9.2], [1.86, 5.4, 4.39], [6.39, 9.83, 10.55], [2.42, 7.89, 6.8], [6.56, 7.95, 3.57], [1.68, 2.76, 7.36], [9.44, 7.06, 3.49], [1.96, 1.39, 4.15], [4.08, 3.38, 5.33], [0.9, 10.46, 2.64], [10.18, 4.0, 7.66], [2.58, 3.26, 9.81], [1.63, 8.0, 1.27]], "Sn": [[5.57, 1.96, 5.18], [0.04, 1.26, 3.53], [5.6, 9.85, 3.82], [3.64, 5.03, 9.7], [0.72, 7.11, 7.7], [10.64, 2.29, 6.61], [9.82, 4.13, 1.28], [0.42, 10.27, 8.79], [4.78, 0.05, 0.59]]}}, "density": {"method": "The volume that VASP's r²SCAN+rVV10 gave after the learned potential's quench.", "known_error": "It was 4% from the measured density (root mean square) in 45 oxide glasses and dense films.", "g_per_cm3": 6.16}, "thermal_conductivity": {"method": "Calculated by the harmonic theory of Allen and Feldman, in r²SCAN+rVV10 without spin, by our plane-wave PAW DFT code. That relaxed the cell's atoms again at its volume, to 0.003 eV/Å, and found its force constants by perturbation theory, at 500 eV and Γ. They were interpolated to 4×4×4 wavevectors, with the long-ranged forces of the Born charges. A mode's diffusivity sums its couplings to the others by the heat flux, and we gave that sum's delta function a Gaussian's standard deviation of 1 meV, which is four spacings of the lower half of the modes. The modes have Bose–Einstein statistics, and the structure is frozen at every temperature. Anharmonicity, the long free paths of sound waves, any electrons' heat and a film's interfaces are left out.", "known_error": "It usually reads low, and it failed its check on films. For about 55 bulk oxide glasses at room temperature, it gave a median 0.8 of the measured value, and 0.65 to 1.1 for eight in ten. About a quarter of those were measured as diffusivities, which we multiplied by our own heat capacities. For 19 oxide and nitride films the median was 0.8 too, but that range was 0.5 to 1.6, and it predicted the changes between one laboratory's films no better than assuming none. In–Zn and In–Ga–Zn oxides read 0.45 to 0.75, and no oxide of Hf or Zr could be checked. Other temperatures are nearly unchecked, and the cold values can be much lower still, as Si₃N₄'s was at 100 K.", "at_300_k_w_per_m_k": 0.87, "along_x_y_and_z_at_300_k_w_per_m_k": [0.919, 0.831, 0.858], "by_temperature_w_per_m_k": {"100 K": 0.471, "150 K": 0.632, "200 K": 0.742, "250 K": 0.817, "300 K": 0.87, "400 K": 0.934, "500 K": 0.969, "600 K": 0.99}}, "dielectric_response": {"method": "Perturbation theory in r²SCAN+rVV10 by our DFT code, on a shifted 2×2×2 mesh, with the ions' part from the harmonic modes at Γ. One soft mode can dominate that part in a cell.", "known_error": "These weren't themselves checked against measurements. In 356 oxide cells both constants were a median 2% above those of a method in VASP, whose static constant erred by about 25% against measured oxides. That one was 1.6 to 1.8 times too high for five of nine films with much La or Zr, and only 0.4 to 0.6 of the four highest measured constants, those of Nb₂O₅, SrTa₂O₆, LaLuO₃ and a bismuth borate.", "electronic_dielectric_constant": 4.0, "static_dielectric_constant": 13.6, "mean_born_charges_e": {"Ga": 3.07, "In": 3.28, "O": -2.08, "Sn": 4.04}}, "run_times": ["r²SCAN+rVV10 relaxation, perturbation theory with a field and Allen–Feldman sums in our DFT code (102 atoms): 439 s on 16 vCPUs (AMD EPYC)."]}